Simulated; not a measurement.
{"formula": "Ca2RhCuIn", "space_group": "Imm2", "property": "optical response and colour of a metal", "method": {"name": "r²SCAN", "program": "dft", "known_error": "In our tests on 21 metals, its reflectance near 633 nm missed the measured one by 4 percentage points in the median, but by 19 to 28 in copper, TiN and AuAl₂, and in an earlier test by 38 in VN."}, "notes": ["The spectrum is that of independent particles, without local fields or spin–orbit coupling. The free electrons' damping isn't calculated, but taken as 0.1 eV. The transitions between bands are smeared by 0.1 eV, and their lifetimes, which would smooth peaks and dips, are left out.", "A reflectance is a flat surface's at normal incidence, and the colour is that of its mirror reflection in daylight. They and ε are means over polarisations. The film is free-standing and has that mean ε, and the sunlight is AM1.5G. The sphere is far smaller than the wavelength, and a value for a range is a mean over photon energy. The dip is the lowest clear local minimum from 390 to 750 nm, and its place is only rough.", "r²SCAN puts the filled d bands of Cu too high, so any transitions from them begin too low, in a true metal by some tenths of an eV.", "The lowest plasmon is taken as the first energy at which ε₁ rises through zero with an ε₂ under 2, or under 5 if that zero is sharp. The strongest peak of energy loss can lie far higher. Over 8 eV ε₁ often grazes zero, so the plasmon can be many eV wide, and another zero could have counted. Its energy hasn't been tested against measurement."], "values": {"unscreened_plasma_energy_of_free_electrons_eV": 4.64, "least_unscreened_plasma_energy_over_polarisations_eV": 3.55, "polarisation_of_plasmon_and_onset": "along a", "lowest_plasmon_eV": 10.97, "interband_onset_eV": null, "reflectance_percent": {"450 nm": 51, "550 nm": 55, "633 nm": 55, "650 nm": 54}, "permittivity_at_633_nm": {"ε1": -3.7, "ε2": 15}, "dip_in_reflectance": {"wavelength_nm": 700, "reflectance_percent": 51}, "interband_ε2": {"0.5 eV": 62, "0.75 eV": 32, "1 eV": 17, "1.25 eV": 14, "1.5 eV": 11, "2 eV": 14, "3 eV": 6.8, "5 eV": 4.1}, "plasmonic_quality_−ε1/ε2_at_633_nm": 0.25, "colour_CIELAB": {"L*": 79, "a*": 0, "b*": 4, "C*": 4}, "sunlight_absorbed_by_an_opaque_piece_percent": 39, "daylight_through_a_10_nm_film_percent": 33, "width_of_hyperbolic_range_eV": 0.0, "absorption_of_a_small_sphere_in_water_um2_per_um3": {"400 to 700 nm": 24, "700 to 1350 nm": 8.0}, "mean_interband_ε2_from_800_to_2500_nm": 23}, "structure": {"cell": {"a": 4.376, "b": 8.879, "c": 5.675}, "sites": [["Ca", "4d", 0, 0.3, 0], ["Rh", "2a", 0, 0, 0.2782], ["Cu", "2a", 0, 0, 0.7299], ["In", "2b", 0, 0.5, 0.5069]], "relaxed_in": "r²SCAN", "starting_structure": "a calculated one from the Open Quantum Materials Database"}, "ground_state": {"method": "r²SCAN", "program": "dft", "energy_above_hull_meV_per_atom": 16, "magnetic_order": "none"}, "notes_on_the_results": {"notes": ["The free electrons' plasma energy is 4.64 eV (6.2 along a, 3.6 along b and 3.7 along c). The plasmon is given for light polarised along a, where the crystal conducts best. That polarisation's ε₁ first rises through zero at 6.00 eV, but with an ε₂ of 3.0 that is too damped to count as a plasmon. With such a loss a zero counts only if its width is under a fifth of its energy, and this one's width is 3.00 eV. The lowest zero that is sharp, or has little loss, is the plasmon at 10.97 eV.", "Up to 8 eV, the mean ε₂ of the transitions between bands has a local peak of 15 at 1.9 eV. For light polarised along a, the ε₂ of the transitions between bands is already over 1 at 0.3 eV, the lowest energy that is looked at, so no onset is given. A clear window, in which it stays under 1 just above the plasmon, is looked for only where the plasmon lies under 5 eV.", "At 633 nm, by axis, ε is −10 + 12i along a, 3.2 + 12i along b and −4.0 + 20i along c. Depending on the polarisation, it reflects 67% along a, 42% along b and 58% along c, a contrast of 25 points.", "The absorption of a small sphere of it in water has no strong, clear peak between 0.5 and 5 eV, but rises to 90 μm² per μm³ by 5 eV. The sphere's plasmon needs ε₁ near −3.5 and a small ε₂.", "From 2.60 eV to 3.47 eV, ε₁ is negative for one polarisation and positive for another, and that is the widest of several such stretches. But to count as hyperbolic it has to be larger in size than ε₂ in both, and no such range is 0.05 eV wide. Within that stretch it comes nearest at 3.12 eV, where ε is −2.9 + 6.1i along a, 3.2 + 7.2i along b and −7.2 + 6.8i along c."]}, "run_times": {"this_property": ["r²SCAN single point with independent-particle optics (5 atoms, 576 k-points, 288-point k-mesh for the optics, 83 bands, k·p interpolation between the k-points): 63 s on 4 vCPUs (AMD EPYC)."]}}